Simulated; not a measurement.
{"material": "amorphous Sn₆₀Mg₂₄Ge₁₆ oxide", "nominal_atomic_percent": {"Ge": 5.8, "Mg": 8.7, "O": 63.77, "Sn": 21.74}, "how_its_cells_were_made": "The learned potential PET-MAD-S 1.6 cooled 6 melts of about 101 atoms (starting temperature 2900 to 3500 K) at 64 to 77 K/ps, with its pressure corrected to DFT's, to 45% of their starting temperature, and then to 300 K in a few ps. VASP, in r²SCAN+rVV10 without spin, then relaxed each glass's atoms and volume at 0 K. Springs kept the hot anions from pairing. So fast a quench leaves more disorder than a real glass has, and the composition may really crystallise or unmix.", "cell": "Number 3 of 6. One cell's values scatter about the glass's.", "atoms_in_the_cell": {"Ge": 6, "Mg": 8, "O": 64, "Sn": 22}, "structure": {"method": "A learned potential's quench, last relaxed in r²SCAN+rVV10 by our DFT code.", "cubic_cell_side_angstrom": 10.726, "positions_angstrom": {"Ge": [[3.06, 4.98, 4.31], [2.85, 9.55, 4.27], [0.67, 8.56, 6.18], [9.37, 1.97, 4.27], [7.64, 10.0, 8.43], [10.57, 8.77, 1.2]], "Mg": [[7.42, 5.06, 8.53], [0.21, 4.04, 3.2], [4.88, 10.25, 9.47], [0.61, 7.15, 3.6], [9.47, 0.08, 6.41], [8.42, 9.82, 3.14], [4.47, 4.29, 7.33], [7.87, 0.35, 0.44]], "O": [[5.68, 7.06, 10.07], [0.04, 8.59, 10.09], [0.24, 4.43, 1.2], [6.79, 0.4, 9.5], [9.21, 4.05, 8.84], [1.15, 3.47, 7.93], [9.32, 0.03, 8.43], [0.56, 10.21, 6.42], [3.73, 9.07, 2.83], [2.06, 0.38, 3.99], [3.42, 6.82, 0.88], [0.14, 2.01, 10.23], [6.53, 6.54, 1.74], [9.74, 10.45, 0.76], [10.1, 7.88, 5.16], [8.78, 1.94, 6.5], [1.49, 9.91, 0.84], [8.6, 6.22, 10.3], [5.33, 1.99, 0.7], [8.27, 4.47, 6.34], [8.05, 2.32, 0.25], [4.38, 1.11, 8.66], [4.95, 7.92, 6.03], [6.39, 3.26, 7.86], [8.18, 8.66, 9.43], [10.26, 2.08, 2.68], [9.83, 5.69, 3.79], [4.35, 6.05, 3.83], [0.87, 7.54, 7.6], [1.93, 8.18, 4.89], [9.2, 0.28, 4.48], [5.84, 1.18, 5.73], [2.14, 1.83, 1.47], [8.98, 7.81, 1.82], [7.76, 9.85, 6.65], [5.87, 5.93, 7.4], [3.75, 3.52, 9.06], [8.42, 4.29, 1.77], [0.08, 5.3, 6.49], [5.48, 4.01, 2.28], [5.47, 4.08, 5.45], [1.75, 0.31, 8.76], [7.44, 6.52, 4.53], [7.81, 2.84, 4.03], [2.98, 5.24, 6.05], [3.54, 8.74, 9.37], [6.18, 4.39, 10.18], [4.53, 10.16, 0.67], [7.03, 9.38, 1.25], [7.25, 0.81, 2.31], [4.64, 1.22, 3.16], [8.65, 6.8, 7.58], [0.81, 5.85, 9.59], [1.67, 5.42, 3.34], [3.29, 4.39, 0.89], [3.22, 2.5, 6.54], [5.8, 9.27, 8.01], [3.17, 3.24, 3.85], [0.95, 7.36, 1.61], [10.7, 9.49, 2.87], [3.43, 6.01, 8.45], [3.9, 10.28, 5.49], [6.51, 9.48, 3.99], [10.58, 3.04, 5.02]], "Sn": [[7.37, 7.7, 0.25], [4.76, 7.48, 8.26], [9.65, 3.49, 10.71], [6.99, 2.86, 5.98], [5.55, 2.52, 9.5], [7.04, 2.78, 1.96], [5.56, 10.28, 2.39], [0.88, 0.59, 2.33], [1.71, 5.67, 0.74], [0.08, 0.09, 9.74], [5.89, 9.76, 5.9], [2.59, 2.03, 8.39], [10.03, 3.47, 7.04], [9.13, 6.2, 5.74], [8.25, 6.04, 2.65], [5.08, 5.48, 0.71], [5.64, 6.14, 5.35], [9.92, 7.12, 9.05], [3.82, 2.69, 1.91], [1.69, 5.54, 7.69], [3.91, 1.61, 5.0], [3.13, 8.78, 0.63]]}}, "density": {"method": "The volume that VASP's r²SCAN+rVV10 gave after the learned potential's quench.", "known_error": "It was 4% from the measured density (root mean square) in 45 oxide glasses and dense films.", "g_per_cm3": 5.74}, "thermal_conductivity": {"method": "Calculated by the harmonic theory of Allen and Feldman, in r²SCAN+rVV10 without spin, by our plane-wave PAW DFT code. That relaxed the cell's atoms again at its volume, to 0.003 eV/Å, and found its force constants by perturbation theory, at 500 eV and Γ. They were interpolated to 4×4×4 wavevectors, with the long-ranged forces of the Born charges. A mode's diffusivity sums its couplings to the others by the heat flux, and we gave that sum's delta function a Gaussian's standard deviation of 1.2 meV, which is four spacings of the lower half of the modes. The modes have Bose–Einstein statistics, and the structure is frozen at every temperature. Anharmonicity, the long free paths of sound waves, any electrons' heat and a film's interfaces are left out.", "known_error": "It usually reads low, and it failed its check on films. For about 55 bulk oxide glasses at room temperature, it gave a median 0.8 of the measured value, and 0.65 to 1.1 for eight in ten. About a quarter of those were measured as diffusivities, which we multiplied by our own heat capacities. For 19 oxide and nitride films the median was 0.8 too, but that range was 0.5 to 1.6, and it predicted the changes between one laboratory's films no better than assuming none. In–Zn and In–Ga–Zn oxides read 0.45 to 0.75, and no oxide of Hf or Zr could be checked. Other temperatures are nearly unchecked, and the cold values can be much lower still, as Si₃N₄'s was at 100 K.", "at_300_k_w_per_m_k": 0.84, "along_x_y_and_z_at_300_k_w_per_m_k": [0.855, 0.828, 0.835], "by_temperature_w_per_m_k": {"100 K": 0.444, "150 K": 0.602, "200 K": 0.711, "250 K": 0.786, "300 K": 0.84, "400 K": 0.905, "500 K": 0.941, "600 K": 0.963}}, "dielectric_response": {"method": "Perturbation theory in r²SCAN+rVV10 by our DFT code, on a shifted 2×2×2 mesh, with the ions' part from the harmonic modes at Γ. One soft mode can dominate that part in a cell.", "known_error": "These weren't themselves checked against measurements. In 356 oxide cells both constants were a median 2% above those of a method in VASP, whose static constant erred by about 25% against measured oxides. That one was 1.6 to 1.8 times too high for five of nine films with much La or Zr, and only 0.4 to 0.6 of the four highest measured constants, those of Nb₂O₅, SrTa₂O₆, LaLuO₃ and a bismuth borate.", "electronic_dielectric_constant": 3.91, "static_dielectric_constant": 13.8, "mean_born_charges_e": {"Ge": 3.47, "Mg": 2.14, "O": -1.99, "Sn": 4.06}}, "run_times": ["r²SCAN+rVV10 relaxation, perturbation theory with a field and Allen–Feldman sums in our DFT code (100 atoms): 710 s on 16 vCPUs (AMD EPYC)."]}